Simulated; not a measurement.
{"formula": "Pd2CuAu", "space_group": "P4/mmm", "property": "band gap", "method": {"name": "HSE06, without phonons or spin–orbit coupling", "program": "dft", "known_error": "In our tests HSE06 closed several narrow gaps, of up to 0.3 eV, and an optical one of 0.75 eV. A zero can also be false where the real crystal has a lower symmetry."}, "structure": {"cell": {"a": 2.828, "c": 7.356}, "sites": [["Pd", "2g", 0, 0, 0.2241], ["Cu", "1c", 0.5, 0.5, 0], ["Au", "1d", 0.5, 0.5, 0.5]], "relaxed_in": "r²SCAN", "starting_structure": "a calculated one from the Alexandria database"}, "values": {"band_gap_eV": 0.0, "band_gap_with_spin_orbit_eV": null}, "ground_state": {"method": "r²SCAN", "program": "dft", "energy_above_hull_meV_per_atom": 12, "band_gap_eV": 0.0, "band_gap_with_spin_orbit_eV": 0.0, "magnetic_order": "none"}, "notes_on_the_results": {"notes": ["HSE06 with spin–orbit coupling wasn't run, since so plain a metal would have no gap with it either."]}, "run_times": {"this_property": ["HSE06 single point with band energies (4 atoms, 288 k-points, bands at 5 k-points): 12 s on 16 vCPUs (AMD EPYC)."]}}